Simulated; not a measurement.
{"formula": "Tl3YAs2O6", "space_group": "P-3m1", "property": "spin–orbit splittings at the band edges", "method": {"name": "r²SCAN with spin–orbit coupling", "program": "dft", "known_error": "In our tests on 11 semiconductors with no atom heavier than tellurium, r²SCAN's split-off energies were typically 5% under the measured ones (in Carrier and Wei, arXiv:cond-mat/0403409), while its gaps are usually too narrow, and its spin splittings have had only one test against measurement (Sakano et al., arXiv:1205.3005)."}, "notes": ["The bands, and so the gap, were made self-consistent with spin–orbit coupling, with no atom moved.", "The crystal has an inversion, which with time reversal keeps every level twofold, so no band's spins are split.", "The remaining notes are on the crystal's structure and ground state.", "The gap in r²SCAN is typically 20 to 30% too narrow, by our tests.", "With spin–orbit coupling a gap in r²SCAN is usually too narrow, so it needn't be nearer the real one than the gap without."], "structure": {"cell": {"a": 5.931, "c": 7.263}, "sites": [["Tl", "1a", 0, 0, 0], ["Tl", "2d", "1/3", "2/3", 0.3212], ["Y", "1b", 0, 0, 0.5], ["As", "2d", "1/3", "2/3", 0.789], ["O", "6i", 0.1808, 0.8192, 0.6769]], "relaxed_in": "r²SCAN", "starting_structure": "a calculated one from the Alexandria database"}, "values": {"r²SCAN_gap_without_the_coupling_eV": 2.95, "r²SCAN_gap_with_the_coupling_eV": 2.63, "valence_top_at": "M", "conduction_bottom_at": "L", "valence_spin_splitting_meV": 0, "valence_spin_splitting_coefficient_α_eV_Å": 0, "conduction_spin_splitting_meV": 0, "conduction_spin_splitting_coefficient_α_eV_Å": 0}, "ground_state": {"method": "r²SCAN", "program": "dft", "energy_above_hull_meV_per_atom": 13, "magnetic_order": "none"}, "notes_on_the_results": {"notes": ["Without the coupling, neither edge is a threefold level that lies clear of the other bands, so no split-off energy is given."]}, "run_times": {"this_property": ["r²SCAN+SOC single point with band energies (12 atoms, 4×4×4 k-mesh, with a search for the band edges over many further k-points): 13 s on 16 vCPUs (Intel Xeon)."]}}